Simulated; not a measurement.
{"formula": "HfPoS", "space_group": "P3m1", "property": "optical response and colour of a metal", "method": {"name": "r²SCAN+rVV10", "program": "dft", "known_error": "In our tests on 21 metals, its reflectance near 633 nm missed the measured one by 4 percentage points in the median, but by 19 to 28 in copper, TiN and AuAl₂, and in an earlier test by 38 in VN."}, "notes": ["The spectrum is that of independent particles, without local fields or spin–orbit coupling. The free electrons' damping isn't calculated, but taken as 0.1 eV. The transitions between bands are smeared by 0.1 eV, and their lifetimes, which would smooth peaks and dips, are left out.", "A reflectance is a flat surface's at normal incidence, and the colour is that of its mirror reflection in daylight. They and ε are means over polarisations. The film is free-standing and has that mean ε, and the sunlight is AM1.5G. The sphere is far smaller than the wavelength, and a value for a range is a mean over photon energy.", "Local fields would change ε most for light polarised perpendicular to its layers.", "The lowest plasmon is taken as the first energy at which ε₁ rises through zero with an ε₂ under 2, or under 5 if that zero is sharp. The strongest peak of energy loss can lie far higher.", "The remaining notes are on the crystal's structure and ground state.", "Nearly all the compounds of Po from which the hull is built are copies of like elements' compounds, so a missing competing phase is likelier than usual."], "values": {"unscreened_plasma_energy_of_free_electrons_eV": 1.94, "least_unscreened_plasma_energy_over_polarisations_eV": 0.46, "polarisation_of_plasmon_and_onset": "across c", "lowest_plasmon_eV": 0.51, "interband_onset_eV": null, "width_of_clear_window_above_plasmon_eV": 0.15, "reflectance_percent": {"450 nm": 29, "550 nm": 29, "633 nm": 46, "650 nm": 50}, "permittivity_at_633_nm": {"ε1": 1.5, "ε2": 4.4}, "interband_ε2": {"0.5 eV": 0.39, "0.75 eV": 3.2, "1 eV": 13, "1.25 eV": 28, "1.5 eV": 23, "2 eV": 4.2, "3 eV": 6.3, "5 eV": 7.6}, "colour_CIELAB": {"L*": 63, "a*": 11, "b*": 4, "C*": 12}, "sunlight_absorbed_by_an_opaque_piece_percent": 58, "daylight_through_a_10_nm_film_percent": 58, "width_of_hyperbolic_range_eV": 0.15, "absorption_of_a_small_sphere_in_water_um2_per_um3": {"400 to 700 nm": 19, "700 to 1350 nm": 3.0}, "mean_interband_ε2_from_800_to_2500_nm": 15}, "structure": {"cell": {"a": 3.821, "c": 6.501}, "sites": [["Hf", "1a", 0, 0, 0], ["Po", "1b", "1/3", "2/3", 0.3068], ["S", "1c", "2/3", "1/3", 0.8057]], "relaxed_in": "r²SCAN+rVV10", "starting_structure": "a guess, made by putting other elements into another crystal's structure, with its cell estimated from like compounds, by learned potentials and a fit to DFT's volumes"}, "ground_state": {"method": "r²SCAN+rVV10", "program": "dft", "energy_above_hull_meV_per_atom": 21, "magnetic_order": "none"}, "notes_on_the_results": {"notes": ["The free electrons' plasma energy is 1.94 eV (2.4 across c and 0.5 along c). The plasmon is given for light polarised across c, where the crystal conducts best. With the transitions between bands, the lowest plasmon lies at 0.51 eV, where that polarisation's ε₁ rises through zero and ε₂, with the free electrons' part, is 4.6. With such a loss a zero counts only if its width is under a fifth of its energy, and this one's width is 0.07 eV, which depends on the assumed damping. By axis, the lowest plasmons are: 0.51 eV across c and none under 8 eV (a zero at 0.11 eV is too damped) along c.", "Up to 8 eV, the mean ε₂ of the transitions between bands has local peaks of 33 at 1.4 eV and 10 at 6.0 eV. For light polarised across c, the ε₂ of the transitions between bands is already over 1 at 0.3 eV, the lowest energy that is looked at, so no onset is given. It stays under 1 from the plasmon up to 0.66 eV, which is a clear window of 0.15 eV.", "At 633 nm, by axis, ε is −4.0 + 5.4i across c and 12 + 2.3i along c. Depending on the polarisation, it reflects 54% across c and 32% along c, a contrast of 22 points.", "Between 0.5 and 5 eV, a small sphere of it in water absorbs with its most prominent peak at 2.00 eV, where its cross-section for each volume is 29 μm² per μm³ and ε is −2.8 + 5.0i for the polarisation that absorbs most. By 5 eV that cross-section has risen further, to 36. The sphere's plasmon needs ε₁ near −3.5 and a small ε₂.", "From 0.3 eV, the lowest energy that is looked at, to 0.45 eV the crystal is hyperbolic: ε₁ is negative for one polarisation and positive for another, and in both larger in size than ε₂. The loss matters least at 0.36 eV, where ε is −27 + 17i across c and 7.7 + 0.46i along c. Its upper end is set by the negative ε₁, and just beyond it ε is −6.6 + 6.7i across c.", "The remaining notes are on the crystal's structure and ground state.", "Spin–orbit coupling takes the ground state's density of states at the Fermi level from 0.27 to 0.33 per eV per atom."]}, "run_times": {"this_property": ["r²SCAN+rVV10 single point with independent-particle optics (3 atoms, 847 k-points, 29 empty bands, k·p interpolation between the k-points): 42 min on 4 vCPUs (Intel Xeon)."]}}